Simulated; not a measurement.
{"formula": "Ag3NbTe2S2", "space_group": "Cmm2", "property": "piezoelectric response", "method": {"name": "r²SCAN+rVV10, from the Berry phases and stresses of strained cells, the Born charges and the vibrations at Γ, at 0 K, with the response to a field in r²SCAN", "program": "dft", "known_error": "In our tests of r²SCAN on three crystals like wurtzite, d₃₃ was 2 to 20% from the measured one, and a soft crystal's coefficients, or those whose electrons' and atoms' parts largely cancel, can be much further off."}, "notes": ["The coefficients are the independent ones of one domain, in Voigt's notation, with x along a and y in the plane of a and b. e is for a held strain, and d for a free crystal. Both change sign in the inverted crystal.", "The values leave out spin–orbit coupling.", "The remaining notes are on the crystal's structure and ground state.", "r²SCAN+rVV10 puts Cu's and Ag's filled d levels too high, so such a compound's gap is typically 0.6 to 1.1 eV too narrow, and can close."], "caution": "Some of these results are doubtful; see the notes after them.", "structure": {"cell": {"a": 8.4, "b": 9.036, "c": 6.126}, "sites": [["Ag", "2a", 0, 0, 0], ["Ag", "4c", 0.25, 0.25, 0.4954], ["Nb", "2a", 0, 0, 0.4981], ["Te", "4d", 0.267, 0, 0.7504], ["S", "4e", 0, 0.2091, 0.2779]], "relaxed_in": "r²SCAN+rVV10", "starting_structure": "a calculated one from the Open Quantum Materials Database"}, "values": {"largest_longitudinal_e_C_per_m2": 0.11, "largest_longitudinal_d_pC_per_N": 5.6, "largest_shear_d_pC_per_N": 12.3, "size_of_hydrostatic_d_pC_per_N": 1.7, "largest_longitudinal_g_mV_m_per_N": 97.5, "largest_thickness_coupling_k2_percent": 0.6, "largest_shear_thickness_coupling_k2_percent": 1.9, "largest_clamped_film_e31f_C_per_m2": 0.12, "largest_harvesting_figure_GPa": 0.26, "e_C_per_m2": {"e15": 0.07, "e24": -0.09, "e31": -0.01, "e32": -0.08, "e33": -0.03}, "d_pC_per_N": {"d15": 11.1, "d24": -12.3, "d31": 0.7, "d32": -2.1, "d33": -0.3}, "elastic_constants_GPa": {"C11": 52.4, "C12": 22.0, "C13": 12.6, "C22": 44.7, "C23": 11.7, "C33": 51.1, "C44": 7.3, "C55": 6.0, "C66": 19.6}}, "ground_state": {"method": "r²SCAN+rVV10", "program": "dft", "energy_above_hull_meV_per_atom": 137, "magnetic_order": "none"}, "notes_on_the_results": {"notes": ["The longitudinal e is largest in size along (x, y, z) = (0.00, 0.79, 0.62), at −0.11 C/m². Of that, +0.10 comes from the electrons with the atoms held, and −0.21 from the atoms' shifts, to which the vibration at 390 cm⁻¹ (66% S and 33% Nb, by kinetic energy) gives −0.14.", "A plate's most nearly longitudinal thickness vibration has a coupling k² of up to 0.6%, with the plate's normal along (x, y, z) = (0.00, 0.77, 0.64). Along it, the static permittivity with the cell held is 6.4, and the stiffness against stretching is 37 GPa. A shear thickness vibration's k² is up to 1.9%, with the normal along b. Its motion is along (x, y, z) = (0.00, 0.00, 1.00), with an e of 0.09 C/m² in size and a stiffness at zero field of 7.3 GPa. The static permittivity along that normal is 6.6.", "In a film that its substrate holds in the plane, the transverse coefficient e₃₁,f, which is the charge on its faces for a stretch in the plane, is up to 0.12 C/m² in size, with the film's normal along (x, y, z) = (0.00, 0.92, 0.39). With that normal, e₃₁,f is +0.12 C/m² for a stretch along (x, y, z) = (0.00, −0.39, 0.92), against +0.03 for one across that. Of the +0.12, −0.14 comes from the electrons with the atoms held, and +0.26 from the atoms' shifts, to which the vibration at 390 cm⁻¹ (66% S and 33% Nb, by kinetic energy) gives +0.27. The harvesting figure e₃₁,f²/ε is up to 0.26 GPa, with the normal along (x, y, z) = (0.00, 0.92, 0.40), where the film's relative permittivity is 6.5.", "In size, the largest longitudinal d is 5.6 pC/N, along (x, y, z) = (0.00, 0.81, 0.58). The largest voltage coefficient g of a plate with electrodes on its faces, which is d over the free crystal's permittivity, both along its normal, is 97.5 mV m/N, along (x, y, z) = (0.00, 0.80, 0.59). The largest shear coefficient of any cut is 12.3 pC/N in size, with the field along b, and the shear in a plane that contains the field. The hydrostatic coefficient, which is the polarisation that an equal pressure on all sides gives, is 1.7 pC/N in size. For a field along the polar axis, in whichever sense gives the larger result, the least of the three principal strain coefficients is −0.7 pC/N. That is no further from zero than its error of 0.8 pC/N, so its sign isn't settled."]}, "run_times": {"this_property": ["r²SCAN+rVV10 finite-difference Γ-point phonons with their ground state (8 atoms, 105 k-points): 1.8 min on 16 vCPUs (Intel Xeon).", "r²SCAN DFPT permittivity and Born charges with their ground state (8 atoms, 105 k-points, further k-points of its own for the field's response): 25 s on 16 vCPUs (AMD EPYC).", "r²SCAN+rVV10 single point with Berry-phase polarisation (8 atoms, 6×6×6 k-mesh): 31 s on 4 vCPUs (Intel Xeon).", "r²SCAN+rVV10 single point with Berry-phase polarisation, 6 runs (8 atoms, 6×6×6 k-mesh): 12 to 21 s each on 16 vCPUs (Intel Xeon), summing to 1.8 min.", "Together these used 65 vCPU-minutes."]}}